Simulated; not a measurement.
{"formula": "BaS3", "space_group": "P2_12_12", "property": "orbital make-up of the electronic states", "method": {"name": "r²SCAN+rVV10, with Löwdin's projections of the states", "program": "our DFT code", "known_error": "In our tests on 61 crystals, our DFT code and VASP agreed within 0.05 eV on a centre and 1 point on a share nine times in ten, but another choice of orbitals often changes a share by 10 to 60% of itself, and typically moves a centre by 0.1 eV, or by 0.3 for an early metal's d and 0.7 for a metal's p."}, "notes": ["Our DFT code projects the states on free atoms' orbitals, made orthogonal by Löwdin's method, and our own script averages over energy, so counts and shares are approximate.", "A shell's centre is the mean energy of the middle 80% of its filled states, over all its element's atoms, and its marks are the means around their 10% and 90% points. Its count includes its share of the bonds, so a formally empty shell has one too.", "Energies are from the valence-band top, and states are counted down to −17 eV. A shell may have gaps between its marks, so its centre is a mean and needn't be a level. Weight in a distant band can pull a mark far out, and the centre too.", "The shares of the highest filled and the lowest empty state are means over any states that are degenerate with them. Those within 0.3 eV can differ, since a flatter band nearby can outweigh that state.", "The rest of the states lies in shells that aren't named, such as most elements' outer s, or in no orbital, as between the atoms. Most metals' empty p shells aren't projected on, so their neighbours' counts and shares take in part of that weight.", "The empty d shell of Ba is projected on for the shares, and not for the counts.", "The d shell of Ba is wide enough to take in part of the neighbours' states, so its weight in the filled states can be too high.", "These states are calculated without spin–orbit coupling, which would split Ba 5p.", "The remaining notes are on the crystal's structure and ground state.", "A real form can lie above another if it is made at high pressure or temperature. DFT can also misrank two forms, as r²SCAN puts rutile above anatase, and hcp Co above bcc.", "The gap in r²SCAN+rVV10 is typically 20 to 30% too narrow, by our tests."], "values": {"filled_shells": {"Ba 5p": {"electrons_per_atom": 6.0, "centre_eV": -12.78, "lower_mark_eV": -13.4, "upper_mark_eV": -12.1}, "S 3p": {"electrons_per_atom": 4.6, "centre_eV": -3.24, "lower_mark_eV": -7.8, "upper_mark_eV": -0.7}}, "shares_within_0.3_eV_of_the_valence_band_top_percent": {"S 3p": 91, "Ba 5d": 5, "the rest": 4}, "shares_within_0.3_eV_of_the_conduction_band_bottom_percent": {"S 3p": 56, "Ba 5d": 22, "the rest": 21}, "shares_of_the_highest_filled_state_percent": {"S 3p": 91, "Ba 5d": 5, "the rest": 4}, "shares_of_the_lowest_empty_state_percent": {"S 3p": 52, "Ba 5d": 25, "the rest": 22}}, "structure": {"cell": {"a": 8.424, "b": 9.987, "c": 5.043}, "sites": [["Ba", "2a", 0, 0, 0.0142], ["Ba", "2b", 0, 0.5, 0.9727], ["S", "4c", 0.1861, 0.2092, 0.5925], ["S", "4c", 0.2447, 0.0076, 0.5308], ["S", "4c", 0.2499, 0.2491, 0.9857]], "relaxed_in": "r²SCAN+rVV10", "starting_structure": "a calculated one from the Materials Project"}, "ground_state": {"method": "r²SCAN+rVV10", "program": "our DFT code", "energy_above_hull_meV_per_atom": 59, "magnetic_order": "none"}, "notes_on_the_results": {"notes": ["The highest energy at which Ba 5p holds most of the states is −12.15 eV, and the next band begins 1.25 eV above that.", "The remaining notes are on the crystal's structure and ground state.", "The crystal lies 59 meV per atom above another structure of this formula, one from the Materials Project in space group P-42_1m."]}, "run_times": {"this_property": ["Our DFT code, r²SCAN+rVV10 single point with density of states, 2 runs (16 atoms, 45 k-points, 462-point k-mesh for the density of states): 35 to 40 s each on 16 vCPUs (AMD EPYC).", "Of these, the runs added for the analysis of the shells (methods run: r²SCAN+rVV10) used 9.3 vCPU-minutes.", "Of these, the runs added for the analysis of the band edges (methods run: r²SCAN+rVV10) used 11 vCPU-minutes.", "A calculation may also rest on runs that weren't added for it."]}}